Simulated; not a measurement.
{"subject": "A step of wet etching: the Ge–Ge bond of Ge(GeH₃)₃–GeH₃, attacked in water by HO₂⁻, as an oxidant, with 3 further water molecules", "context": "The cluster is a free molecule that stands for one site of germanium, with no lattice to hold it. The etchant is met in the SC-1 clean. Clusters and etchants are crossed systematically, so this needn't be a workable etch, and one step's rate isn't a film's etch rate.", "cluster_smiles": "[GeH3][Ge:1]([GeH3])([GeH3])[GeH3:2]", "etchant_smiles": "[O-:3][OH:4]", "numbered_atoms": "1 is the centre, 2 leaves it, and 3 or an atom like it attacks, and parts from 4. Protons on N, O, S and halogens are free to move, so the names are of the starting forms.", "total_charge": -1, "method": {"search": "A learned potential (OrbMol-v2), with a correction for the solvent that we fitted to DFT, searched at random for the complexes, intermediates and saddles, with protons passing directly or by way of the other molecules. It kept only paths on which the named etchant breaks the named bond, though a water may bind the centre too, and which leave the cluster's other bonds whole. So an attack by another of the molecules, on another bond or on a capping group may be faster. Most of that search ran on a quicker network that we taught to copy the potential, which then refined the lowest. A further search sought only a 1,2-shift, in which the oxidant's O binds one end of the bond, and the other end moves on to it as the oxidant splits. All structures are closed shells, so no path by way of radicals, or of the solid's own electrons and holes, was searched.", "structures_and_vibrations": "B3LYP-D4 in PySCF, in a C-PCM continuum of water with SMD's radii (but at least 2 Å for metals), then converged the lowest candidates, followed each saddle downhill to both its ends by relaxations in short steps, and gave the vibrations, by differences of its forces. Its basis is def2-SVP on H to F, and def2-TZVP on heavier atoms without the main groups' f functions, with diffuse functions on N, chalcogens and halogens. Every structure, vibration and energy here is from DFT or beyond. ", "energies": "Final energies are single points by PySCF, in the def2-TZVPD basis with density fitting, in SMD's continuum of water at 25 °C, with SMD18's radii for Br and I and at least 2 Å for each metal. Elements past Kr have def2's scalar-relativistic core potentials, and there is no other relativity, no spin–orbit coupling and no counterpoise correction. The second continuum is C-PCM, with 1.2 times the van der Waals radii (1.32 Å for H, and at least 2.4 Å for metals) and no surface tensions. The values in a vacuum are on the same structures. There most ions with two or more negative charges don't bind their last electrons, which only the basis holds in.", "charges_and_bond_orders": "Charges, Wiberg's bond orders (both in intrinsic atomic orbitals) and frontier levels are ωB97M-V's in SMD. Atoms are numbered by their lines in that point's own structure, and angles are in degrees.", "free_energies": "A free energy adds to each method's energy the zero-point and thermal terms of a rigid rotor and harmonic oscillator, with Grimme's free-rotor entropy for soft modes, at 1 mol/L. Each state is the lowest arrangement that was found for it, with no symmetry number or entropy of conformers, so values are for one bond. Changes of conformer and of hydrogen bonds, the moves of protons away from an intermediate's centre or within the reactants' and products' complexes, and a metal's uptake of water are all taken to be fast.", "barriers_and_rates": "The barrier is the largest rise in free energy along the path, from the separate reactants, their complex, or any intermediate that is reached before that rise's top. B3LYP-D4, with estimated thermal terms, judges which minima off the path are so reached. But where such a minimum seemed deep enough to raise the barrier, and its way in lay within about 30 kJ/mol of that top, ωB97M-V at 25 °C settles it for all methods. Every method's barrier is along the path that is lowest by ωB97M-V, which needn't be its own lowest. Rates are Eyring's, with no tunnelling or recrossing. The continuum is that of pure water at 25 °C at every temperature, which is a rough stand-in for a hot or concentrated bath, and its own entropy is counted in the energy. Bringing molecules together costs a gas's entropy here, so a barrier from the separate reactants probably grows too fast with temperature, by roughly 15 kJ/mol in 100 K, and these rates give no reliable activation energy."}, "known_errors": "These calculations missed their check against measurements, in every method. On 31 measured rates of molecules in water, ωB97M-V's barriers are 13 kJ/mol (17%) off on average, which is over a hundredfold in rate. It orders 49 of 53 clearly different pairs of molecules' rates rightly, but its differences are about as far off as the measured ones are large. Against 19 etch rates of Si, Ge and their compounds, each taken as one site's barrier, it's 27 kJ/mol (30%) off, and orders only 16 of 21 clear pairs rightly, so it doesn't predict selectivities. Its 22 activation energies are 30 kJ/mol (51%) too low on average. No molecule tested an oxidation, fluoride's attack on Si, or any bond of Si or Ge but Si–O, and nothing tested HfO₂, ZrO₂, a low-k film or any III–V compound but AlN. For bonds of Ge, ωB97M-V rightly makes SiGe slower than Si in TMAH, but with a barrier 40 kJ/mol (46%) too high. That of Ge in H₂O₂ is 57 (83%) too high, which wrongly makes it slower than Si there, though it really etches far faster. In our oxidations by peroxides, ωB97M-V is on average 14 kJ/mol (about 12% of the barrier) above CCSD(T) at 100 highest saddles whose O–O is over 1.7 Å, by up to 49, but on average level with it at 292 shorter ones. So a barrier with a long O–O is probably too high, and its choice between two mechanisms with unlike O–O lengths is unreliable. The products' complex is the lowest oxidised form that was found, which may lie further steps beyond the last saddle. In our own tests, three new searches in place of the one, with an earlier and less thorough way of following them up, moved 102 barriers by 4 kJ/mol (6%) on average, 13 of them by over 10, and by at most 26. Converging and vibrating the structures again in a triple-zeta basis on every atom moved 21 smaller cases' barriers by 1.2 kJ/mol (1.4%) on average, and by at most 4. The forces leave out the grid's response. Adding it, on a finer grid, moved 34 structures' free energies by 0.3 kJ/mol on average (0.4% of a typical barrier), and by at most 3.", "separate_reactants": {"about": "The zero of every level is the cluster alone at 1 mol/L, and the etchant together with its waters at 1 mol/L, each in the continuum. The etchant's waters are arranged as in a further search, for forms with fewer hydrogen bonds, whose softer vibrations lower the free energy. ", "cluster": {"centre": "Ge2", "centre's_charge": -0.1, "centre's_neighbours": [{"atoms": "Ge2–Ge5", "group": "GeH₃, which leaves", "length_ang": 2.438, "bond_order": 0.98, "charge": 0.29}, {"atoms": "Ge2–Ge1", "group": "GeH₃", "length_ang": 2.438, "bond_order": 0.98, "charge": 0.29, "angle_from_the_leaving_atom": 110}, {"atoms": "Ge2–Ge3", "group": "GeH₃", "length_ang": 2.438, "bond_order": 0.98, "charge": 0.29, "angle_from_the_leaving_atom": 110}, {"atoms": "Ge2–Ge4", "group": "GeH₃", "length_ang": 2.438, "bond_order": 0.98, "charge": 0.29, "angle_from_the_leaving_atom": 109}], "highest_filled_eV": -9.221, "lowest_empty_eV": 1.117}, "etchant_with_its_waters": {"molecules": "HO₂⁻ + 3 H₂O", "highest_filled_eV": -8.871, "imaginary_modes_counted_as_real_per_cm": ["54i"]}}, "mechanism": "oxidation in several steps", "lowest_path_found": [{"point": "the reactants' complex", "molecules": "Ge₅H₁₂ + HO₂⁻ + 3 H₂O", "free_energy_at_25_C_kJ_per_mol": {"ωB97M-V": 28.4, "PBE0-D3(BJ)": 29.1, "r²SCAN-D4": 28.8, "LC-ωPBE-D3(BJ)": 29.5, "ωB97M-V in C-PCM": 42.6}, "energy_without_thermal_terms_by_ωB97M-V_kJ_per_mol": -30.2, "centre": "Ge2", "centre's_charge": -0.1, "centre's_neighbours": [{"atoms": "Ge2–Ge5", "group": "GeH₃, which leaves", "length_ang": 2.44, "bond_order": 0.98, "charge": 0.29}, {"atoms": "Ge2–Ge1", "group": "GeH₃", "length_ang": 2.439, "bond_order": 0.98, "charge": 0.29, "angle_from_the_leaving_atom": 110}, {"atoms": "Ge2–Ge3", "group": "GeH₃", "length_ang": 2.442, "bond_order": 0.98, "charge": 0.29, "angle_from_the_leaving_atom": 108}, {"atoms": "Ge2–Ge4", "group": "GeH₃", "length_ang": 2.439, "bond_order": 0.98, "charge": 0.29, "angle_from_the_leaving_atom": 110}], "imaginary_modes_counted_as_real_per_cm": ["17i"]}, {"point": "held point 1", "what": "No lower saddle was found for this part, in which Ge5–O6 forms and Ge2–Ge5 breaks. In its place this is the structure relaxed with Ge2–Ge5 held apart, from which DFT falls to the bonded side when it's let go.", "force_left_on_that_bond_eV_per_ang": 0.1, "free_energy_at_25_C_kJ_per_mol": {"ωB97M-V": 85.2, "PBE0-D3(BJ)": 92.9, "r²SCAN-D4": 88.4, "LC-ωPBE-D3(BJ)": 116.2, "ωB97M-V in C-PCM": 69.1}, "energy_without_thermal_terms_by_ωB97M-V_kJ_per_mol": 13.7, "centre": "Ge2", "centre's_charge": -0.43, "centre's_neighbours": [{"atoms": "Ge2–Ge5", "group": "GeH₃(O), which leaves", "length_ang": 3.997, "bond_order": 0.03, "charge": 0.79}, {"atoms": "Ge2–Ge1", "group": "GeH₃", "length_ang": 2.497, "bond_order": 0.99, "charge": 0.17, "angle_from_the_leaving_atom": 99}, {"atoms": "Ge2–Ge3", "group": "GeH₃", "length_ang": 2.501, "bond_order": 0.98, "charge": 0.17, "angle_from_the_leaving_atom": 76}, {"atoms": "Ge2–Ge4", "group": "GeH₃", "length_ang": 2.497, "bond_order": 0.99, "charge": 0.18, "angle_from_the_leaving_atom": 164}]}, {"point": "intermediate 1", "what": "an intermediate with the bond broken and nothing in its place", "molecules": "Ge₄H₉⁻ + GeH₄O₂ + 3 H₂O", "free_energy_at_25_C_kJ_per_mol": {"ωB97M-V": 77.8, "PBE0-D3(BJ)": 82.6, "r²SCAN-D4": 79.7, "LC-ωPBE-D3(BJ)": 106.0, "ωB97M-V in C-PCM": 63.1}, "energy_without_thermal_terms_by_ωB97M-V_kJ_per_mol": 2.5, "centre": "Ge2", "centre's_charge": -0.42, "centre's_neighbours": [{"atoms": "Ge2–Ge5", "group": "GeH₃(O), which leaves", "length_ang": 4.108, "bond_order": 0, "charge": 0.8}, {"atoms": "Ge2–Ge1", "group": "GeH₃", "length_ang": 2.491, "bond_order": 0.99, "charge": 0.18, "angle_from_the_leaving_atom": 75}, {"atoms": "Ge2–Ge3", "group": "GeH₃", "length_ang": 2.491, "bond_order": 0.99, "charge": 0.18, "angle_from_the_leaving_atom": 90}, {"atoms": "Ge2–Ge4", "group": "GeH₃", "length_ang": 2.494, "bond_order": 0.99, "charge": 0.18, "angle_from_the_leaving_atom": 168}]}, {"point": "saddle 1", "what": "Between the two ends of its descents, Ge2–O6 forms and O6–O7 breaks.", "unstable_mode_per_cm": "415i", "that_mode_mostly_changes": ["O6–O7", "Ge2–O6"], "free_energy_at_25_C_kJ_per_mol": {"ωB97M-V": 126.0, "PBE0-D3(BJ)": 120.3, "r²SCAN-D4": 91.3, "LC-ωPBE-D3(BJ)": 163.4, "ωB97M-V in C-PCM": 114.5}, "energy_without_thermal_terms_by_ωB97M-V_kJ_per_mol": 59.7, "centre": "Ge2", "centre's_charge": -0.31, "centre's_neighbours": [{"atoms": "Ge2–Ge5", "group": "GeH₃(O), which leaves", "length_ang": 3.108, "bond_order": 0.21, "charge": 0.73}, {"atoms": "Ge2–Ge1", "group": "GeH₃", "length_ang": 2.47, "bond_order": 0.99, "charge": 0.2, "angle_from_the_leaving_atom": 138}, {"atoms": "Ge2–Ge3", "group": "GeH₃", "length_ang": 2.473, "bond_order": 0.98, "charge": 0.2, "angle_from_the_leaving_atom": 107}, {"atoms": "Ge2–Ge4", "group": "GeH₃", "length_ang": 2.476, "bond_order": 0.98, "charge": 0.2, "angle_from_the_leaving_atom": 108}, {"atoms": "Ge2–O6", "group": "O(Ge)(O)", "length_ang": 2.734, "bond_order": 0.14, "charge": -0.5, "hydrogen_bonds_accepted": 2, "angle_from_the_leaving_atom": 37}], "other_changing_bonds": [{"atoms": "O6–O7", "length_ang": 1.631, "bond_order": 0.85}]}, {"point": "the products' complex", "molecules": "Ge₄H₉O⁻ + GeH₄O + 3 H₂O", "free_energy_at_25_C_kJ_per_mol": {"ωB97M-V": -293.2, "PBE0-D3(BJ)": -284.0, "r²SCAN-D4": -298.1, "LC-ωPBE-D3(BJ)": -290.6, "ωB97M-V in C-PCM": -297.1}, "energy_without_thermal_terms_by_ωB97M-V_kJ_per_mol": -362.1, "centre": "Ge2", "centre's_charge": 0.48, "centre's_neighbours": [{"atoms": "Ge2–Ge5", "group": "GeH₃(O), which leaves", "length_ang": 4.503, "bond_order": 0, "charge": 0.8}, {"atoms": "Ge2–Ge1", "group": "GeH₃", "length_ang": 2.452, "bond_order": 0.94, "charge": 0.22}, {"atoms": "Ge2–Ge3", "group": "GeH₃", "length_ang": 2.451, "bond_order": 0.94, "charge": 0.23}, {"atoms": "Ge2–Ge4", "group": "GeH₃", "length_ang": 2.453, "bond_order": 0.94, "charge": 0.22}, {"atoms": "Ge2–O6", "group": "O", "length_ang": 1.786, "bond_order": 0.86, "charge": -0.94, "hydrogen_bonds_accepted": 3}]}], "barrier": {"at_25_C_kJ_per_mol": {"ωB97M-V": 126.0, "PBE0-D3(BJ)": 120.3, "r²SCAN-D4": 91.3, "LC-ωPBE-D3(BJ)": 163.4, "ωB97M-V in C-PCM": 114.5}, "range_over_the_methods_kJ_per_mol": 72.1, "that_range_as_percent_of_ωB97M-V's_barrier": 57, "by_ωB97M-V_it_runs": "from the separate reactants to saddle 1", "its_parts_by_ωB97M-V_kJ_per_mol": {"energy_in_a_vacuum": -32.4, "the_continuum": 92.1, "zero_point_energy": 7.5, "thermal_enthalpy": -1.2, "minus_T_times_entropy": 60.0}, "the_same_rise_by_the_structures'_B3LYP-D4_kJ_per_mol": 124.9}, "rates": [{"celsius": 25, "barrier_by_ωB97M-V_kJ_per_mol": 126.0, "log10_of_the_rate_per_second_with_1_mol_per_L_of_etchant": {"ωB97M-V": -9.3, "PBE0-D3(BJ)": -8.3, "r²SCAN-D4": -3.2, "LC-ωPBE-D3(BJ)": -15.8, "ωB97M-V in C-PCM": -7.3}, "log10_of_the_dilute_rate_constant_from_the_separate_reactants_by_ωB97M-V_L_per_mol_s": -9.3}, {"celsius": 80, "barrier_by_ωB97M-V_kJ_per_mol": 136.5, "log10_of_the_rate_per_second_with_1_mol_per_L_of_etchant": {"ωB97M-V": -7.3, "PBE0-D3(BJ)": -6.5, "r²SCAN-D4": -2.2, "LC-ωPBE-D3(BJ)": -12.9, "ωB97M-V in C-PCM": -5.6}}], "another_path": {"mechanism": "oxidation in one step", "points": ["the reactants' complex", {"point": "saddle 2", "what": "Between the two ends of its descents, Ge2–O6 forms, Ge5–O6 forms, Ge2–Ge5 breaks, O6–O7 breaks and H23 moves from O10 to O7.", "unstable_mode_per_cm": "523i", "that_mode_mostly_changes": ["O6–O7", "Ge2–O6"], "free_energy_at_25_C_kJ_per_mol": {"ωB97M-V": 127.6, "PBE0-D3(BJ)": 115.0, "r²SCAN-D4": 83.5, "LC-ωPBE-D3(BJ)": 159.3, "ωB97M-V in C-PCM": 122.4}, "energy_without_thermal_terms_by_ωB97M-V_kJ_per_mol": 58.6, "centre": "Ge2", "centre's_charge": -0.08, "centre's_neighbours": [{"atoms": "Ge2–Ge5", "group": "GeH₃(O), which leaves", "length_ang": 2.609, "bond_order": 0.65, "charge": 0.5}, {"atoms": "Ge2–Ge1", "group": "GeH₃", "length_ang": 2.44, "bond_order": 0.97, "charge": 0.27, "angle_from_the_leaving_atom": 132}, {"atoms": "Ge2–Ge3", "group": "GeH₃", "length_ang": 2.449, "bond_order": 0.97, "charge": 0.25, "angle_from_the_leaving_atom": 103}, {"atoms": "Ge2–Ge4", "group": "GeH₃", "length_ang": 2.453, "bond_order": 0.96, "charge": 0.26, "angle_from_the_leaving_atom": 101}, {"atoms": "Ge2–O6", "group": "O(Ge)(O)", "length_ang": 2.5, "bond_order": 0.23, "charge": -0.56, "hydrogen_bonds_accepted": 1, "angle_from_the_leaving_atom": 46}], "other_changing_bonds": [{"atoms": "Ge5–O6", "length_ang": 2.018, "bond_order": 0.41}, {"atoms": "O6–O7", "length_ang": 1.703, "bond_order": 0.73}], "other_imaginary_modes_counted_as_real_per_cm": ["4i"]}, "the products' complex"], "barrier_at_25_C_kJ_per_mol": {"ωB97M-V": 127.6, "PBE0-D3(BJ)": 115.0, "r²SCAN-D4": 83.5, "LC-ωPBE-D3(BJ)": 159.3, "ωB97M-V in C-PCM": 122.4}}, "rival_saddles": [{"between_the_same_states_as": "saddle 2", "point": "saddle 3", "what": "Between the two ends of its descents, Ge2–O6 forms, Ge5–O6 forms, Ge2–Ge5 breaks, O6–O7 breaks and H24 moves from O8 to O7.", "unstable_mode_per_cm": "514i", "that_mode_mostly_changes": ["O6–O7", "Ge2–O6"], "free_energy_at_25_C_kJ_per_mol": {"ωB97M-V": 131.9, "PBE0-D3(BJ)": 120.4, "r²SCAN-D4": 88.2, "LC-ωPBE-D3(BJ)": 164.4, "ωB97M-V in C-PCM": 123.8}, "energy_without_thermal_terms_by_ωB97M-V_kJ_per_mol": 59.6, "centre": "Ge2", "centre's_charge": -0.07, "centre's_neighbours": [{"atoms": "Ge2–Ge5", "group": "GeH₃(O), which leaves", "length_ang": 2.607, "bond_order": 0.65, "charge": 0.5}, {"atoms": "Ge2–Ge1", "group": "GeH₃", "length_ang": 2.45, "bond_order": 0.96, "charge": 0.25, "angle_from_the_leaving_atom": 103}, {"atoms": "Ge2–Ge3", "group": "GeH₃", "length_ang": 2.453, "bond_order": 0.97, "charge": 0.25, "angle_from_the_leaving_atom": 101}, {"atoms": "Ge2–Ge4", "group": "GeH₃", "length_ang": 2.441, "bond_order": 0.97, "charge": 0.27, "angle_from_the_leaving_atom": 133}, {"atoms": "Ge2–O6", "group": "O(Ge)(O)", "length_ang": 2.499, "bond_order": 0.23, "charge": -0.56, "hydrogen_bonds_accepted": 1, "angle_from_the_leaving_atom": 46}], "other_changing_bonds": [{"atoms": "Ge5–O6", "length_ang": 2.015, "bond_order": 0.42}, {"atoms": "O6–O7", "length_ang": 1.697, "bond_order": 0.73}]}], "net_reaction": {"about": "That bond's reaction with the neutral reagent, between separate molecules in the continuum with no explicit water, each at 1 mol/L but for water, which is pure. The path's own products may differ from these, as by taking up water. Against eight measured equilibria, ωB97M-V's net reactions are 28 kJ/mol (109%) too favourable for the four in which HF replaces a borate's OH, and 6 (47%) off on average for the rest.", "smiles": "OO + [GeH3][Ge]([GeH3])([GeH3])[GeH3] >> O + [GeH3][O][Ge]([GeH3])([GeH3])[GeH3]", "free_energy_at_25_C_kJ_per_mol": {"ωB97M-V": -328.9, "PBE0-D3(BJ)": -312.3, "r²SCAN-D4": -323.1, "LC-ωPBE-D3(BJ)": -325.6, "ωB97M-V in C-PCM": -322.5}, "energy_without_thermal_terms_by_ωB97M-V_kJ_per_mol": -340.6}, "other_saddles_or_held_points": {"about": "These are the structures' own B3LYP-D4 energies, with no thermal terms, above the reactants' complex. None is on the paths above.", "list": [{"between": ["the products' complex", "intermediate 1"], "is_a_saddle": true, "energy_kJ_per_mol": 93.7, "changing_bonds_ang": ["Ge–O 2.67", "O–O 1.62"]}]}, "starts_in_the_search": 13418, "series": ["Ge–GeH₃, with H or GeH₃ on the centre, in which what changes is the number of GeH₃ groups on the centre", "Ge–GeH₃, with OH or GeH₃ on the centre, in which what changes is the number of GeH₃ groups on the centre", "Ge–GeH₃, with F or GeH₃ on the centre, in which what changes is the number of GeH₃ groups on the centre", "Ge–GeH₃, with GeH₃ or OGeH₃ on the centre, in which what changes is the number of OGeH₃ groups on the centre", "Ge(GeH₃)₃–GeH₃ with each etchant"], "structures_ang": {"the separate cluster": ["Ge 1.900 -1.438 0.512", "Ge -0.003 -0.001 0.003", "Ge -2.070 -1.262 0.287", "Ge 0.167 0.778 -2.301", "Ge 0.001 1.920 1.503", "H 1.839 -1.941 1.971", "H 1.923 -2.671 -0.418", "H 3.230 -0.673 0.327", "H -2.196 -1.788 1.734", "H -2.112 -2.474 -0.669", "H -3.300 -0.376 -0.009", "H 0.114 -0.409 -3.287", "H -0.993 1.739 -2.645", "H 1.496 1.531 -2.528", "H 1.305 2.733 1.352", "H -1.187 2.859 1.193", "H -0.115 1.471 2.976"], "the reactants' complex": ["Ge -0.994 -0.298 1.925", "Ge 0.748 -1.469 0.683", "Ge 2.329 -2.357 2.320", "Ge 2.008 -0.057 -0.856", "Ge -0.221 -3.364 -0.509", "O -2.438 2.671 -0.208", "O -1.194 2.248 -0.850", "O 0.682 3.157 0.743", "O -1.887 0.050 -2.127", "O -0.998 3.841 -2.936", "H -0.467 1.015 2.540", "H -2.221 0.032 1.049", "H -1.481 -1.197 3.084", "H 2.979 -1.217 3.136", "H 1.622 -3.308 3.311", "H 3.461 -3.148 1.627", "H 2.887 0.941 -0.074", "H 2.947 -0.954 -1.694", "H 1.111 0.733 -1.826", "H -0.910 -4.333 0.477", "H -1.277 -2.912 -1.542", "H 0.875 -4.148 -1.264", "H -2.582 1.972 0.454", "H 0.789 2.479 1.425", "H -0.035 2.789 0.135", "H -1.599 0.872 -1.620", "H -1.511 -0.692 -1.631", "H -1.531 3.429 -3.631", "H -1.090 3.225 -2.142"], "held point 1": ["Ge 0.680 -3.686 -0.625", "Ge -0.939 -2.106 -1.683", "Ge -1.557 -1.144 0.541", "Ge -2.806 -3.762 -1.615", "Ge 1.245 1.232 -1.435", "O 2.238 2.586 -0.619", "O 1.718 3.878 -1.023", "O -0.347 4.181 0.655", "O 2.610 2.358 2.080", "O -0.094 2.109 2.413", "H 0.209 -4.503 0.621", "H 1.979 -2.973 -0.135", "H 1.206 -4.780 -1.606", "H -2.615 0.000 0.462", "H -2.128 -2.108 1.630", "H -0.347 -0.467 1.261", "H -2.679 -4.870 -2.706", "H -4.201 -3.124 -1.898", "H -3.021 -4.561 -0.290", "H 1.876 -0.007 -0.796", "H 1.499 1.373 -2.941", "H -0.212 1.487 -1.042", "H 0.956 4.018 -0.386", "H -0.331 3.412 1.283", "H -1.166 4.075 0.148", "H 3.147 1.563 2.218", "H 2.540 2.453 1.098", "H 0.895 2.106 2.380", "H -0.355 1.262 2.011"], "intermediate 1": ["Ge 1.204 -1.070 2.875", "Ge 1.361 -0.825 0.401", "Ge -0.746 -2.081 -0.034", "Ge 2.775 -2.863 0.148", "Ge -0.843 2.415 1.634", "O -0.793 3.130 -0.085", "O -2.150 3.233 -0.586", "O -2.597 0.863 -1.710", "O -0.489 0.458 -3.392", "O 1.087 1.881 -1.692", "H 0.854 -2.488 3.425", "H 2.535 -0.701 3.600", "H 0.146 -0.136 3.535", "H -0.903 -2.512 -1.524", "H -2.035 -1.241 0.241", "H -0.994 -3.396 0.771", "H 2.316 -4.162 0.883", "H 2.937 -3.307 -1.339", "H 4.241 -2.652 0.636", "H -1.679 3.397 2.467", "H -1.490 1.035 1.507", "H 0.644 2.397 1.995", "H -2.299 2.337 -1.016", "H -2.515 0.167 -1.036", "H -1.869 0.673 -2.357", "H -0.578 0.929 -4.233", "H 0.144 1.001 -2.853", "H 0.401 2.372 -1.181", "H 1.335 1.146 -1.082"], "saddle 1": ["Ge -2.344 -0.131 0.893", "Ge -0.607 0.722 -0.643", "Ge -1.728 0.245 -2.795", "Ge -1.088 3.144 -0.463", "Ge 2.447 0.372 -1.101", "O 1.565 -0.754 0.119", "O 2.668 -1.801 0.708", "O 1.144 -2.292 3.047", "O 0.163 -2.817 -1.110", "O 1.019 0.417 2.583", "H -2.120 0.358 2.353", "H -2.343 -1.682 0.983", "H -3.814 0.259 0.561", "H -1.801 -1.285 -3.077", "H -0.963 0.836 -4.012", "H -3.193 0.749 -2.950", "H -0.709 3.708 0.936", "H -0.259 3.987 -1.473", "H -2.565 3.583 -0.688", "H 2.489 1.832 -0.625", "H 3.869 -0.230 -1.008", "H 1.937 0.212 -2.542", "H 1.686 -2.513 3.819", "H -0.527 -2.425 -1.667", "H 0.118 0.776 2.611", "H 2.162 -2.057 1.514", "H 0.614 -2.044 -0.700", "H 1.031 -1.312 3.083", "H 1.150 0.145 1.644"], "the products' complex": ["Ge 1.008 -2.483 1.671", "Ge 1.231 -0.259 0.664", "Ge 2.520 1.215 2.137", "Ge 2.355 -0.463 -1.507", "Ge -1.905 -1.133 -2.447", "O -0.395 0.440 0.425", "O -1.150 0.456 -2.027", "O -2.422 2.842 -1.420", "O -0.881 2.920 0.953", "O -2.385 -1.033 1.271", "H 0.364 -2.420 3.075", "H 2.389 -3.163 1.824", "H 0.130 -3.407 0.797", "H 1.769 1.471 3.465", "H 2.780 2.590 1.479", "H 3.894 0.600 2.489", "H 1.656 -1.494 -2.422", "H 3.821 -0.923 -1.328", "H 2.382 0.887 -2.260", "H -3.406 -1.079 -2.101", "H -1.193 -2.235 -1.642", "H -1.698 -1.307 -3.961", "H -0.823 0.442 -1.053", "H -1.955 2.973 -0.565", "H -2.055 1.984 -1.740", "H -1.390 2.934 1.777", "H -0.659 1.936 0.796", "H -1.604 -0.477 0.947", "H -2.377 -1.815 0.701"], "saddle 2": ["Ge -1.826 -0.512 -1.164", "Ge 0.597 -0.764 -1.031", "Ge 1.547 0.872 -2.586", "Ge 1.088 -2.979 -1.964", "Ge 2.255 -0.709 0.983", "O 0.332 -0.265 1.404", "O -0.220 0.013 2.991", "O -2.531 2.865 1.659", "O 0.087 2.396 0.795", "O -2.862 0.217 2.564", "H -2.531 -1.433 -0.139", "H -2.261 0.938 -0.863", "H -2.380 -0.880 -2.564", "H 1.070 0.648 -4.042", "H 1.131 2.311 -2.191", "H 3.092 0.830 -2.593", "H 0.377 -4.093 -1.159", "H 2.602 -3.291 -1.944", "H 0.609 -3.099 -3.431", "H 2.801 0.570 1.670", "H 3.414 -1.023 -0.062", "H 2.325 -1.932 1.931", "H -1.882 0.118 2.724", "H -1.615 2.764 1.312", "H 0.157 0.898 3.136", "H 0.180 1.420 0.958", "H 0.235 2.498 -0.158", "H -2.750 1.960 1.974", "H -3.041 -0.337 1.788"], "saddle 3": ["Ge -0.792 3.006 -0.835", "Ge -0.786 1.034 0.620", "Ge -2.288 1.568 2.485", "Ge -1.923 -0.730 -0.625", "Ge 1.530 1.164 1.811", "O 1.127 -0.557 0.843", "O 2.175 -1.891 0.878", "O 0.724 -3.593 -0.587", "O 1.108 -2.439 -3.043", "O 1.908 -0.022 -1.785", "H -0.045 2.734 -2.161", "H -0.105 4.216 -0.159", "H -2.230 3.447 -1.206", "H -3.684 2.018 1.991", "H -2.504 0.337 3.397", "H -1.727 2.703 3.374", "H -3.406 -0.379 -0.906", "H -1.915 -2.060 0.168", "H -1.252 -0.998 -1.990", "H 1.150 2.656 2.218", "H 2.886 1.378 1.088", "H 1.728 0.493 3.193", "H 2.877 -1.544 0.301", "H 1.259 -2.966 -0.021", "H -0.197 -3.431 -0.331", "H 0.229 -2.234 -3.396", "H 0.928 -2.900 -2.184", "H 1.651 -0.835 -2.270", "H 1.578 -0.172 -0.869"]}, "run_times": ["search by a learned potential (OrbMol-v2) plus a model of solvation, 3 runs (29 atoms): 328 to 663 s each on 32 vCPUs (AMD EPYC).", "convergence of saddles, with the descents to their ends, by B3LYP-D4 in C-PCM water, in PySCF, 9 runs (29 atoms): 309 to 5,320 s each on 16 vCPUs (AMD EPYC, Intel Xeon).", "relaxation of the lowest candidates by B3LYP-D4 in C-PCM water, in PySCF, 3 runs (29 atoms): 795 to 1,082 s each on 16 vCPUs (AMD EPYC, Intel Xeon).", "vibrations by B3LYP-D4 in C-PCM water, in PySCF, 9 runs (29 atoms): 1,099 to 1,378 s each on 32 vCPUs (AMD EPYC, Intel Xeon).", "def2-TZVPD single points in PySCF, in four functionals in SMD water, and in ωB97M-V also in C-PCM and a vacuum, 14 runs (29 atoms): 808 to 1,339 s each on 8 vCPUs (AMD EPYC, Intel Xeon).", "search by a learned potential (OrbMol-v2) plus a model of solvation, 4 runs (12 to 18 atoms): 38 to 329 s each on 16 vCPUs (AMD EPYC).", "relaxation of the lowest candidates by B3LYP-D4 in C-PCM water, in PySCF, 2 runs (17 to 18 atoms): 110 to 352 s each on 8 vCPUs (AMD EPYC).", "vibrations by B3LYP-D4 in C-PCM water, in PySCF, 2 runs (17 to 18 atoms): 482 to 537 s each on 16 vCPUs (AMD EPYC).", "relaxation of the lowest candidates by B3LYP-D4 in C-PCM water, in PySCF, 4 runs (3 to 12 atoms): 17 to 139 s each on 4 vCPUs (AMD EPYC).", "vibrations by B3LYP-D4 in C-PCM water, in PySCF, 4 runs (3 to 12 atoms): 7 to 170 s each on 4 vCPUs (AMD EPYC).", "search by a learned potential (OrbMol-v2) plus a model of solvation, with no result as it stopped with an error: 42 s on 16 vCPUs (Intel Xeon).", "def2-TZVPD single points in PySCF, in four functionals in SMD water, and in ωB97M-V also in C-PCM and a vacuum, 6 runs (3 to 18 atoms): 18 to 610 s each on 4 vCPUs (AMD EPYC, Intel Xeon).", "search by a learned potential (OrbMol-v2) plus a model of solvation, 2 runs (3 to 4 atoms): 10 to 60 s each on 4 vCPUs (AMD EPYC)."]}